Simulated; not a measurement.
{"series": "Single impacts of H on fluorinated monoclinic HfO₂(-111), with 18.3 F per nm², along the normal, aimed at point 1 of an evenly scattered sequence", "what_changes": "the impact's energy", "about": "These values are gathered from the members' own records, and the series may have further members that aren't given here. A pair of members is compared in the methods that have both. The methods disagree on it if two put it in opposite orders, each by more than any stated margin, and it's otherwise too close to tell if one is within that margin. Signs are counted likewise. A percentage is null where the mean size is within the margin. Agreement between methods doesn't show that they're right.", "quantities": [{"quantity": "the greatest kinetic energy of any of the slab's atoms, in eV", "methods_and_checks": ["Each value is from one trajectory of a neutral atom into a slab at rest, by Born–Oppenheimer dynamics in VASP in the functional that is named. It hasn't been checked against measurements."], "members": [{"member": "5 eV", "r²SCAN": 0.31}, {"member": "25 eV", "note": "Its own record lists a doubt.", "r²SCAN": 1.96}]}, {"quantity": "the potential energy at the step with the greatest force on the projectile, in eV", "methods_and_checks": ["Single points in VASP on structures from one r²SCAN trajectory for each member, counted from the slab at rest and the projectile far away. All the methods share those structures, and what an impact leaves is partly chance, so their agreement doesn't make a jump between members a trend. No such energy has been checked against a measurement."], "members": [{"member": "5 eV", "r²SCAN": 3.24, "r²SCAN+rVV10": 3.18, "PBEsol": 2.87, "RPBE": 3.46}, {"member": "25 eV", "note": "Its own record lists a doubt.", "r²SCAN": 14.54, "r²SCAN+rVV10": 14.5, "PBEsol": 14.37, "RPBE": 14.8}], "agreement": {"margin": 0.2, "all methods": {"on_each_member's_sign": {"agree": 2, "disagree": 0}, "on_each_pair's_order": {"agree": 1, "disagree": 0}}, "r²SCAN+rVV10 against r²SCAN": {"on_each_member's_sign": {"agree": 2, "disagree": 0}, "on_each_pair's_order": {"agree": 1, "disagree": 0}, "mean_difference": -0.05, "mean_absolute_difference_as_percent_of_the_mean_size": 0.6, "mean_absolute_difference_in_changes_between_members_as_percent_of_their_mean_size": 0.2}, "PBEsol against r²SCAN": {"on_each_member's_sign": {"agree": 2, "disagree": 0}, "on_each_pair's_order": {"agree": 1, "disagree": 0}, "mean_difference": -0.27, "mean_absolute_difference_as_percent_of_the_mean_size": 3.0, "mean_absolute_difference_in_changes_between_members_as_percent_of_their_mean_size": 1.8}, "RPBE against r²SCAN": {"on_each_member's_sign": {"agree": 2, "disagree": 0}, "on_each_pair's_order": {"agree": 1, "disagree": 0}, "mean_difference": 0.24, "mean_absolute_difference_as_percent_of_the_mean_size": 2.7, "mean_absolute_difference_in_changes_between_members_as_percent_of_their_mean_size": 0.4}}}]}